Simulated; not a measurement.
{"formula": "NaErGeO4", "space_group": "Pnma", "property": "electronic permittivity and Born charges", "method": {"name": "HSE06 perturbation theory, with the ions held, on the structure from r²SCAN", "program": "our DFT code", "known_error": "In our tests of HSE06 on 19 crystals without moments, the electronic permittivity was typically 2% from the measured one, and at worst 35% too low, but no tested crystal had 4f in the core."}, "notes": ["The indices and the reflectance, at normal incidence, hold well below the gap and above the vibrations, and the polarisability is by Clausius and Mossotti's relation. A single permittivity is a mean over directions, and the single index and the reflectance follow from the mean electronic permittivity. The principal indices are listed lowest first, and the birefringence is their spread.", "Tensors have x along a and y in the plane of a and b, and a Born tensor is that of the atom at its site's listed position, with a row for each direction of the field. An element's sites are numbered in the structure's order.", "The structure's stability wasn't tested in HSE06.", "The remaining notes are on the crystal's structure and ground state.", "Er is calculated as trivalent, with its 4f electrons held in the core, so their moment and levels are left out. Its PAW file is pslibrary's, regenerated with an added f projector that was set by agreement with VASP.", "The gap in r²SCAN is usually too narrow, but the 4f levels that are left out, above all Pr's and Tb's, can really lie inside a wide gap, and make the real one narrower still."], "caution": "Some of these results are doubtful; see the notes after them.", "structure": {"cell": {"a": 11.321, "b": 6.376, "c": 5.243}, "sites": [["Na", "4a", 0, 0, 0], ["Er", "4c", 0.2231, 0.25, 0.4955], ["Ge", "4c", 0.4026, 0.25, 0.0544], ["O", "4c", 0.0463, 0.25, 0.3261], ["O", "4c", 0.3893, 0.25, 0.7263], ["O", "8d", 0.1744, 0.5409, 0.709]], "relaxed_in": "r²SCAN", "starting_structure": "a calculated one from the Materials Project"}, "values": {"electronic_permittivity": 2.96, "refractive_index": 1.72, "principal_refractive_indices": [1.706, 1.711, 1.741], "birefringence": 0.035, "reflectance_below_the_gap": 0.07, "electronic_polarisability_Å3_per_formula_unit": 8.91, "electronic_permittivity_tensor": [[3.03, 0, 0], [0, 2.93, 0], [0, 0, 2.91]], "born_charges_e": [{"site": "Na", "mean": 1.07, "tensor": [[1.04, -0.15, 0], [-0.11, 0.99, 0.06], [0.01, 0.03, 1.19]]}, {"site": "Er", "mean": 3.72, "tensor": [[3.98, 0, 0.11], [0, 3.85, 0], [0.1, 0, 3.33]]}, {"site": "Ge", "mean": 3.08, "tensor": [[3.27, 0, 0.14], [0, 2.98, 0], [-0.13, 0, 2.98]]}, {"site": "O1", "mean": -1.95, "tensor": [[-3.03, 0, -0.08], [0, -1.4, 0], [-0.15, 0, -1.41]]}, {"site": "O2", "mean": -1.88, "tensor": [[-1.88, 0, -0.5], [0, -1.34, 0], [-0.57, 0, -2.41]]}, {"site": "O3", "mean": -2.02, "tensor": [[-1.69, 0.27, -0.31], [0.33, -2.54, -0.34], [-0.37, -0.29, -1.84]]}]}, "ground_state": {"method": "r²SCAN", "program": "our DFT code", "energy_above_hull_meV_per_atom": 0, "magnetic_order_without_4f_moments": "none"}, "notes_on_the_results": {"notes": ["The field's k-mesh was a little too coarse. So HSE06's response is corrected by two thirds of the change that r²SCAN shows from that mesh to a converged one, since HSE06's electronic permittivity changed by about that share in our tests. Uncorrected, the mean electronic permittivity is 2.94."]}, "run_times": {"this_property": ["Our DFT code, HSE06 single point (28 atoms, 8 k-points): 61 s on 16 vCPUs (AMD EPYC).", "Our DFT code, HSE06 DFPT permittivity and Born charges with their ground state (28 atoms, 8 k-points): 13 min on 16 vCPUs (AMD EPYC).", "Our DFT code, r²SCAN DFPT permittivity and Born charges with their ground state, 2 runs (28 atoms): 70 s (8 k-points) and 2.9 min (24 k-points, 96-point k-mesh for the field's response in a reduced basis) on 16 vCPUs (AMD EPYC).", "Together these used 4.8 vCPU-hours."]}}